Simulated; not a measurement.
{"formula": "MgIr3", "space_group": "Cmmm", "property": "Mössbauer parameters", "of": {"nucleus": "193Ir"}, "method": {"name": "r²SCAN", "program": "dft", "known_error": "These runs use's own PAW data, which differ from the ground state's."}, "notes": ["Spin–orbit coupling is left out, which can move the gradients at and beside Ir. In our tests it moved some heavy elements' by next to nothing, and Bi's in Bi₂Se₃ by over half.", "The line was fitted to shifts from −2.26 to +0.26 mm/s, so one outside that range may be further off."], "caution": "Some of these results are doubtful; see the notes after them.", "values": {"sites": {"Ir1": {"isomer_shift_mm_per_s": 0.25, "quadrupole_splitting_mm_per_s": 1.43, "Vzz_1e21_V_per_m2": 8.62, "asymmetry": 0.69, "Vzz_axis": "along c (towards a neighbouring Ir)"}, "Ir2": {"isomer_shift_mm_per_s": 0.35, "quadrupole_splitting_mm_per_s": 0.89, "Vzz_1e21_V_per_m2": 5.73, "asymmetry": 0.13, "Vzz_axis": "at 35° to its shortest bond (to Mg)"}}, "mean_isomer_shift_mm_per_s": 0.32}, "structure": {"cell": {"a": 5.465, "b": 7.718, "c": 2.734}, "sites": [["Mg", "2a", 0, 0, 0], ["Ir", "2b", 0.5, 0, 0], ["Ir", "4f", 0.25, 0.25, 0.5]], "relaxed_in": "r²SCAN", "starting_structure": "a calculated one from the Alexandria database"}, "ground_state": {"method": "r²SCAN", "program": "dft", "energy_above_hull_meV_per_atom": 64, "magnetic_order": "none"}, "notes_on_the_results": {"notes": ["The parameters are for atoms at rest. Velocities are for the γ ray of 73 keV. The splitting has the sign of eQVzz, for the ground level's tabulated quadrupole moment Q of +751 mb (Stone, IAEA, INDC(NDS)-0833, 2021). A site's number counts its element's sites in the structure's order.", "At Ir2, a coarser mesh of k-points changes the quadrupole splitting by 0.09 mm/s.", "By Löwdin's projections in the DFT code, Ir1's d orbitals hold 7.96 electrons, and dxy + dx²−y² − (dxz + dyz)/2 − dz² is +0.24, with z along the axis of Vzz; Ir2's d orbitals hold 8.14 electrons, and dxy + dx²−y² − (dxz + dyz)/2 − dz² is −0.33, with z along the axis of Vzz. These counts move charge from anions to cations, so they compare only between sites with like neighbours, and to about 0.03 electron. A positive imbalance makes Vzz more positive, but uneven p orbitals, which aren't counted, often outweigh it.", "The isomer shift is against Ir metal, from the density at the nucleus by a straight line that is fitted to the measured shifts of 7 sites. So few sites make the known error itself unsure, and five of them are complex ions, which we calculated in salts of our own choice.", "The remaining notes are on the crystal's structure and ground state.", "The crystal lies 64 meV per atom above another structure of this formula, one built by analogy with a form of MgRh₃, in space group Imm2."]}, "run_times": {"this_property": ["r²SCAN single point with electric field gradients (4 atoms, 17,400 k-points): 2.1 min on 4 vCPUs (Intel Xeon).", "r²SCAN single point with electric field gradients on a coarser k-mesh as a check (4 atoms, 6,750 k-points): 39 s on 4 vCPUs (Intel Xeon).", "r²SCAN single point (4 atoms, 3,456 k-points): 39 s on 4 vCPUs (Intel Xeon).", "Together these used 14 vCPU-minutes."]}}